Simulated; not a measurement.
{"material": "Er on AlP(001)", "family": "semiconductors under one contact", "design": {"semiconductor": "AlP", "face": "(001)", "contact": "Er"}, "name": "Er on AlP(001)", "semiconductor": "AlP", "semiconductor_face": "(001)", "contact": "Er", "contact_structure": "hcp", "contact_space_group": "P6_3/mmc", "spin": "none, so any magnetic order is left out", "terminating_element": null, "segregated_element": null, "method": "Periodic cells of alternating semiconductor and contact, each with two interfaces and its own orientation of the contact, which takes the strain. The learned potential PET-MAD chose each cell's endings and arrangement. Our DFT code then relaxed all but the semiconductor's middle in r²SCAN (PAW, 480 eV). A barrier joins r²SCAN's Fermi level to the bulk's HSE06 band edges through the electrostatic potential in that middle, with spin–orbit coupling in the valence edge. It and the interface energy are means of the cell's two interfaces. The interface energy is against the bulk semiconductor and the strained contact, whose strain energy is the learned potential's, at the chemical potentials given, which are in the middle of any range that is left free, and against the pure element for any added atoms. That with no reservoir has each cell at the potentials that favour it least, of those that the two crystals allow. A relaxation has settled once its forces are under 0.12 eV/Å and the next step promises under 0.03 eV, or once they are under 0.35 eV/Å and two steps have gained under 0.03 eV.", "check_against_measurements": {"summary": "The calculated electron barriers were compared with 84 published values, for cleanly laid metals and a few silicides on 16 semiconductors, and their difference between two semiconductors under one contact was 0.42 eV off (root mean square), or 0.38 eV without two partly finished cases. Diamond, SiC, GaN and ZnO were then set aside, as their barriers had been 0.6 to 1.2 eV off in separate checks of changing the contact, and on the other eleven it was 0.30 eV off, against 0.58 eV for predicting none, with barriers that were 0.16 eV too low on average, and nearly 0.4 eV on ZnS, ZnTe and CdTe. The difference between two contacts on one III–V crystal was worse than predicting none, and so was that between two nitrides or other such compounds on Si or Ge. On Ge, counting a later comparison, six of the seven contacts that were calculated under 0.35 eV measure 0.49 to 0.60. The ordered alloys, InAs, GaSb, AlSb, AlP, BP, BAs, BeTe, CdSe, the polar faces of CdS, compound contacts on any of these but Si and Ge, hole barriers, interface energies and the effect of changing the face are unchecked.", "properties": {"electron barrier": {"bar": "missed, with an error in a change of 0.42 eV, against a bar of 0.40 and 1.50 for predicting no change, once two partly finished cases are counted", "least_change_taken_as_resolved": "0.45 eV"}}, "failed": {"a barrier's change between two contacts on one III–V crystal": "an error in a change of 0.22 eV, against a bar of 0.40 and 0.17 for predicting no change", "a barrier's change between two nitrides or other such compounds on Si or Ge": "an error in a change of 0.36 eV, against a bar of 0.40 and 0.26 for predicting no change"}}, "notes": ["the 4f electrons of Er are held in the core, as for a trivalent atom", "every interface is clean and at 0 K; the search lets the outer 3 to 4 Å of each crystal mix, which for a reactive metal can take up most or all of the contact, as that may be only 11 Å thick", "the search is short and can miss the lowest arrangement, and the barriers have no image lowering or band bending", "the k-mesh is shifted to leave out the zone's centre, so states at a band's very edge aren't sampled; a negative barrier means that the Fermi level lies in the band, and its size is rough", "VASP supplied the band edges' small steps from the k-mesh to the true extrema, and the spin–orbit shift", "the learned potential was given Y in place of Er"], "caution": "Some of these results are doubtful; see the notes after them.", "electron_barrier_eV": 0.15, "hole_barrier_eV": 2.11, "hse06_band_gap_eV": 2.26, "interface_energy_J_per_m2": -1.59, "interface_energy_with_no_reservoir_J_per_m2": -0.89, "values_are": "means over the cells", "cells_without_a_result": 0, "barrier_standard_error_eV": 0.14, "barrier_standard_error_is": "from the 0.14 eV by which such a contact's cells usually scatter", "chemical_potentials_against_the_elements_eV": {"Al": -0.75, "P": -0.75, "Er": 0.0}, "cells": [{"contact_face": "(10-10)", "contact_strains_percent": [1.8, -1.1], "area_angstrom2": 59.9, "formula": "Al36Er27P43", "electron_barrier_eV": 0.15, "hole_barrier_eV": 2.11, "interface_energy_J_per_m2": -1.59, "rough_electron_barriers_at_the_semiconductors_upper_and_lower_faces_from_the_field_in_its_middle_eV": [0.07, 0.22], "k_mesh": [6, 2, 1], "largest_force_eV_per_angstrom": 0.087, "relaxation_settled": true, "thickest_mixed_layer_angstrom": 3.7, "contact_atoms": 27, "contact_atoms_over_3.6_angstrom_from_the_semiconductors": 7, "structure_from_the_learned_potential": {"lattice_angstrom": [[3.869, 3.869, 0.0], [-7.738, 7.738, 0.0], [2.732, -3.75, 40.589]], "species": ["Er", "Er", "Er", "Er", "Er", "Er", "P", "P", "Er", "Er", "P", "P", "P", "Er", "Er", "Al", "Al", "Al", "Al", "P", "P", "P", "P", "Al", "Al", "Al", "Al", "P", "P", "P", "P", "Al", "Al", "Al", "Al", "P", "P", "P", "P", "Al", "Al", "Al", "Al", "P", "P", "P", "P", "Al", "Al", "Al", "Al", "P", "P", "P", "P", "Al", "Al", "Al", "Al", "P", "P", "P", "P", "Al", "Al", "Al", "Al", "P", "P", "P", "P", "Al", "Al", "Al", "Al", "P", "P", "P", "P", "Al", "Al", "Al", "Al", "P", "P", "P", "P", "Er", "Er", "Er", "Er", "Er", "P", "P", "Er", "Er", "Er", "Er", "Er", "Er", "Er", "Er", "Er", "Er", "Er", "Er"], "cartesian_positions_angstrom": [[-2.781, 9.599, -17.869], [-0.489, 7.054, -17.98], [2.279, 4.386, -17.824], [-3.513, 6.34, -16.345], [-1.144, 3.663, -16.366], [-5.913, 9.027, -15.921], [0.668, 5.666, -15.999], [-3.954, 10.94, -15.852], [-2.296, 9.512, -14.16], [2.37, 4.649, -14.118], [-3.461, 4.334, -13.983], [-4.282, 7.668, -13.886], [0.156, 2.992, -13.811], [-1.042, 5.786, -13.642], [-5.81, 9.173, -12.255], [-0.367, 8.059, -11.754], [-3.14, 7.674, -11.684], [0.594, 3.912, -11.546], [3.409, 3.813, -11.456], [-0.05, 5.936, -10.493], [-3.854, 5.915, -10.254], [-3.88, 9.548, -10.209], [0.028, 1.964, -10.201], [1.874, 5.847, -8.972], [-1.898, 5.813, -8.921], [-5.789, 5.833, -8.856], [-5.804, 9.624, -8.774], [1.922, 3.916, -7.566], [-1.933, 3.88, -7.563], [-1.907, 7.737, -7.541], [-5.822, 7.705, -7.447], [-0.039, 0.006, -6.128], [-0.003, 3.868, -6.157], [-3.854, 3.873, -6.145], [-3.846, 7.734, -6.135], [0.0, 1.935, -4.788], [0.0, 5.804, -4.788], [-3.869, 5.804, -4.788], [-3.869, 9.673, -4.788], [-1.935, 9.673, -3.42], [1.935, 1.935, -3.42], [1.935, 5.804, -3.42], [-1.935, 5.804, -3.42], [-5.804, 7.738, -2.052], [1.935, 3.869, -2.052], [-1.935, 3.869, -2.052], [-1.935, 7.738, -2.052], [-3.869, 3.869, -0.684], [-3.869, 7.738, -0.684], [0.0, 0.0, -0.684], [0.0, 3.869, -0.684], [-3.869, 5.804, 0.684], [-3.869, 9.673, 0.684], [0.0, 1.935, 0.684], [0.0, 5.804, 0.684], [1.935, 5.804, 2.052], [-1.935, 5.804, 2.052], [-5.804, 5.804, 2.052], [1.935, 1.935, 2.052], [-1.935, 3.869, 3.42], [-1.935, 7.738, 3.42], [-5.804, 7.738, 3.42], [1.935, 3.869, 3.42], [0.0, 0.0, 4.788], [0.0, 3.869, 4.788], [-3.869, 3.869, 4.788], [-3.869, 7.738, 4.788], [-0.001, 1.942, 6.17], [-0.002, 5.809, 6.183], [-3.863, 5.796, 6.179], [-3.876, 9.667, 6.164], [-1.942, 9.611, 7.508], [-1.929, 1.948, 7.523], [1.933, 1.95, 7.517], [-1.934, 5.825, 7.544], [-5.805, 7.699, 8.814], [1.967, 3.898, 8.919], [-1.94, 3.886, 8.93], [-1.963, 7.725, 8.988], [-4.001, 7.734, 10.28], [-7.642, 7.724, 10.227], [0.018, 3.913, 10.238], [-3.853, 3.892, 10.311], [-3.953, 9.66, 11.668], [0.099, 1.979, 11.694], [-3.865, 5.776, 11.856], [0.023, 5.874, 11.902], [-2.107, 7.881, 12.772], [2.071, 4.075, 12.704], [-1.781, 3.853, 12.946], [-5.768, 8.765, 13.749], [-4.086, 5.787, 14.723], [-3.08, 10.402, 14.734], [0.386, 3.301, 14.747], [-0.264, 5.962, 15.549], [-2.794, 8.278, 16.486], [2.541, 3.311, 16.388], [-5.906, 7.646, 17.447], [-0.803, 2.764, 17.232], [-3.306, 5.022, 17.751], [-4.056, 9.704, 19.555], [1.059, 4.667, 19.383], [-1.456, 7.091, 19.606], [0.408, 1.347, 20.58], [-2.048, 3.925, 20.872], [-4.702, 6.475, 20.715]]}, "structure_relaxed_in_r2scan": {"lattice_angstrom": [[3.869, 3.869, 0.0], [-7.738, 7.738, 0.0], [2.577, -3.571, 40.189]], "species": ["Er", "Er", "Er", "Er", "Er", "Er", "P", "P", "Er", "Er", "P", "P", "P", "Er", "Er", "Al", "Al", "Al", "Al", "P", "P", "P", "P", "Al", "Al", "Al", "Al", "P", "P", "P", "P", "Al", "Al", "Al", "Al", "P", "P", "P", "P", "Al", "Al", "Al", "Al", "P", "P", "P", "P", "Al", "Al", "Al", "Al", "P", "P", "P", "P", "Al", "Al", "Al", "Al", "P", "P", "P", "P", "Al", "Al", "Al", "Al", "P", "P", "P", "P", "Al", "Al", "Al", "Al", "P", "P", "P", "P", "Al", "Al", "Al", "Al", "P", "P", "P", "P", "Er", "Er", "Er", "Er", "Er", "P", "P", "Er", "Er", "Er", "Er", "Er", "Er", "Er", "Er", "Er", "Er", "Er", "Er"], "cartesian_positions_angstrom": [[-2.679, 9.533, -17.775], [-0.465, 6.993, -17.896], [2.434, 4.331, -17.803], [-3.472, 6.194, -16.206], [-0.899, 3.651, -16.479], [-5.838, 8.972, -15.973], [0.922, 5.697, -16.012], [-3.884, 10.894, -15.776], [-2.227, 9.451, -14.113], [2.457, 4.646, -14.109], [-3.361, 4.429, -13.8], [-4.315, 7.702, -13.914], [0.291, 2.934, -13.969], [-0.813, 5.833, -13.878], [-5.82, 9.196, -12.332], [-0.435, 8.0, -11.686], [-3.185, 7.65, -11.711], [0.629, 3.979, -11.637], [3.388, 3.846, -11.37], [-0.068, 5.916, -10.431], [-3.896, 5.911, -10.239], [-3.933, 9.545, -10.216], [0.008, 2.029, -10.235], [1.868, 5.846, -8.998], [-1.935, 5.787, -8.927], [-5.828, 5.843, -8.883], [-5.842, 9.635, -8.802], [1.91, 3.918, -7.568], [-1.948, 3.866, -7.549], [-1.932, 7.739, -7.554], [-5.849, 7.716, -7.457], [-0.054, 0.005, -6.143], [-0.013, 3.87, -6.173], [-3.877, 3.873, -6.168], [-3.862, 7.734, -6.16], [0.0, 1.935, -4.788], [0.0, 5.804, -4.788], [-3.869, 5.804, -4.788], [-3.869, 9.673, -4.788], [-1.935, 9.673, -3.42], [1.935, 1.935, -3.42], [1.935, 5.804, -3.42], [-1.935, 5.804, -3.42], [-5.804, 7.738, -2.052], [1.935, 3.869, -2.052], [-1.935, 3.869, -2.052], [-1.935, 7.738, -2.052], [-3.869, 3.869, -0.684], [-3.869, 7.738, -0.684], [0.0, 0.0, -0.684], [0.0, 3.869, -0.684], [-3.869, 5.804, 0.684], [-3.869, 9.673, 0.684], [0.0, 1.935, 0.684], [0.0, 5.804, 0.684], [1.935, 5.804, 2.052], [-1.935, 5.804, 2.052], [-5.804, 5.804, 2.052], [1.935, 1.935, 2.052], [-1.935, 3.869, 3.42], [-1.935, 7.738, 3.42], [-5.804, 7.738, 3.42], [1.935, 3.869, 3.42], [0.0, 0.0, 4.788], [0.0, 3.869, 4.788], [-3.869, 3.869, 4.788], [-3.869, 7.738, 4.788], [0.001, 1.938, 6.17], [-0.005, 5.804, 6.176], [-3.866, 5.796, 6.168], [-3.876, 9.666, 6.159], [-1.944, 9.599, 7.527], [-1.933, 1.93, 7.543], [1.938, 1.945, 7.545], [-1.94, 5.818, 7.56], [-5.791, 7.687, 8.826], [1.959, 3.883, 8.946], [-1.954, 3.87, 8.921], [-1.96, 7.715, 8.991], [-3.988, 7.678, 10.312], [-7.626, 7.704, 10.243], [-0.021, 3.922, 10.256], [-3.855, 3.878, 10.334], [-3.982, 9.632, 11.652], [0.08, 1.986, 11.71], [-3.858, 5.745, 11.892], [0.009, 5.834, 11.858], [-2.106, 7.876, 12.775], [2.058, 4.07, 12.598], [-1.798, 3.857, 13.057], [-5.766, 8.828, 13.785], [-4.117, 5.776, 14.775], [-3.019, 10.439, 14.695], [0.508, 3.468, 14.673], [-0.288, 6.047, 15.648], [-2.828, 8.324, 16.383], [2.6, 3.284, 16.341], [-5.869, 7.64, 17.371], [-0.743, 2.718, 16.987], [-3.212, 5.01, 17.719], [-4.081, 9.741, 19.396], [1.011, 4.759, 19.113], [-1.459, 7.178, 19.362], [0.369, 1.374, 20.335], [-2.009, 3.977, 20.686], [-4.627, 6.514, 20.541]]}}], "notes_on_the_results": {"known_limit": "Where our DFT code holds a lanthanide's 4f shell in the core, it uses pslibrary's PAW files with an added f projector. That projector was set by agreement with VASP, so a repeat in VASP isn't wholly independent. ", "notes": ["in cell 1 the two interfaces together are rich in the semiconductor's anions, as the search could choose among a face's endings and add atoms; a real contact with fewer to draw on could have another barrier", "in its cell the two crystals have mixed, so the interface isn't abrupt: the barrier there is that of the mixed layer found, and not of the contact's own crystal and face, and the interface energy includes the heat of that reaction, as far as this thin cell and short search let it go", "the search could add or remove atoms at the chemical potentials given, as if from a reservoir, and the interface energy includes what that gained; had the two crystals been their only source, with pure elements left over, the same cells would give −0.89 J/m², or less if those elements reacted in turn", "the learned potential has this contact's own cell up to 4% from r²SCAN's, so its choice of cells, and the strain energy that the interface energy rests on, are less sure"]}, "run_times": ["structure search with the learned potential PET-MAD, 2 runs (98 to 106 atoms): 370 to 551 s each on 16 vCPUs (AMD EPYC).", "r²SCAN relaxation in our DFT code (106 atoms): 112 s on 16 vCPUs (Intel Xeon).", "r²SCAN single point in our DFT code (106 atoms): 309 s on 16 vCPUs (AMD EPYC)."]}